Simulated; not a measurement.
{"subject": "Diffusion of one Ru adatom on bare wurtzite ZnO(10-10)", "series": ["Adatoms on bare wurtzite ZnO(10-10), in which the adatom changes", "Ru adatoms on bare faces of compounds and semiconductors, in which the substrate changes"], "substrate": "The cell has Zn₆₄O₆₄ and one adatom, in 12.90 × 10.39 Å at 90°, and is 24.8 Å high. The slab was cut from the bulk crystal, with 4 bilayers, of which the lowest 2 are held. Its back is bare. Its lattice constants are r²SCAN+rVV10's. The clean slab was relaxed in each semilocal method, also from one random shake, which found nothing lower by over 0.02 eV.", "method": {"r²SCAN+rVV10": "Plane-wave PAW in the DFT code, with a cutoff of 570 eV (the middle of a smooth one), 2 × 2 k-points shifted off Γ, Gaussian smearing of 0.01 eV extrapolated to zero, and a dipole correction. Spin is collinear, with a free moment. Each site and saddle is converged to 0.03 eV/Å on DFT's own forces, and each saddle's DFT curvature along its path is negative or nearly zero, unless a doubt says otherwise. Forces had an SCF tolerance of 1e-6 eV an atom, which is looser than the default. Each energy had the default, and the program's search for lower electronic states.", "rev-vdW-DF2": "Converged in the same way in the same cell, with a cutoff of 510 eV. r²SCAN+rVV10's points didn't give its barriers, so it had a search of its own, from those paths.", "PBEsol": "Converged in the same way in the same cell, with a cutoff of 510 eV. r²SCAN+rVV10's points didn't give its barriers, so it had a search of its own, from those paths.", "HSE06+D3(BJ)": "Single points on r²SCAN+rVV10's structures, at 510 eV, with the search for lower electronic states. D3 has its published weights, under which its coefficients can jump along a path, so the barriers are HSE06's without it. Only each route's highest saddle was repeated.", "search": "The learned potential PET-MAD-S v1.6.0 and then PET-OMat-S v1.0.0, corrected to this case's 67 r²SCAN+rVV10 points, proposed the structures. From 18 unlike places it found 6 sites and traced 15 paths between sites. Exchange with the surface's atoms isn't covered. Every energy here is DFT's, but which sites a saddle joins, and the stability of each point in other directions, rest on that corrected potential. One more round let routes stop at minima beneath the surface that lie above the lowest site, and gave no clearly lower route on the corrected potential.", "left_out": "The energies have no zero-point or thermal part, and no spin–orbit coupling. The cell is neutral, and the surface has no defects but those named."}, "known_errors": ["Against 87 measured barriers on flat faces, mostly of metals, r²SCAN+rVV10's median error is 26% (0.08 eV), more often too high than too low, which misses our mark of 20%. Between cases that share an adatom or a substrate and differ by over 0.1 eV, it has the right order in 169 of 186 pairs, with a mean error of 47% of the mean difference. The measurements have errors too, and those of different laboratories sometimes differ severalfold. Only 9 of them aren't on metals (Ge(001), Si(001), TiO2(110), graphene), and there the median error is 31% (0.09 eV), or 26% in PBEsol.", "Against 26 measured adsorption energies of metal atoms, nearly all on metals, r²SCAN+rVV10's median error is 26% (0.53 eV; always guessing the measured median gives 15%), and it binds too strongly in 21. That misses our mark of 10%.", "A harder search from other starts, begun on another potential, was made for 19 random cases of this sort (4 slower ones, on the less symmetric faces above all, had not ended, and may do worse). It changed 1 of 18 barriers by over 0.03 eV (+0.12 eV), and 3 more had a value in only one of the searches. Rearranged structures are only met by chance, and it met one over 0.1 eV below the usual search's lowest in 4 of those cases. In one its lowest site was 0.1 eV (3%) lower.", "Thicker or wider slabs of this sort weren't tried with an adatom."], "meanings": "An adsorption energy is from the clean slab and the free atom, and is negative where the atom binds. A barrier for hopping is the highest saddle on the lowest route that was found from the adatom's lowest site to a copy of it, less that site's energy. A structure counts as rearranged, and not as a site, if an atom of the slab has left its place, or if the adatom lies over 2 Å below where it would touch the slab from above (by covalent radii).", "doubts": ["Some of these results are doubtful; see the notes after them."], "energies_eV": {"adsorption energy": {"r²SCAN+rVV10": -2.349, "rev-vdW-DF2": -2.474, "PBEsol": -2.575, "HSE06+D3(BJ)": -1.967}, "adsorption energy in the rearranged structure": {"r²SCAN+rVV10": -2.878}}, "not_found": ["The barrier for hopping in the easiest direction isn't given, as the searches disagree on the route. r²SCAN+rVV10's has its top at 0.28 eV, and at 0.27 in rev-vdW-DF2, whose own search found another at 0.11. Which of them is right wasn't settled.", "Nor is the barrier for hopping in any other direction."], "agreement_between_methods": ["The adsorption energy spans 0.608 eV among these 4 methods, or 26% of their mean size.", "They agree on the sign of each energy that more than one of them gives."], "sites_and_saddles_in_r²SCAN+rVV10": {"lowest site": {"nearest_neighbours_A": "1 O at 2.29, 1 O at 2.30, 1 Zn at 2.62, 1 O at 2.65, 2 Zn at 2.69", "height_over_the_clean_slab's_outermost_atom_A": 1.26, "most_displaced_atom_of_the_slab": "Zn, by 0.44 Å", "adatom's_Bader_charge_e": 0.42, "adatom's_Hirshfeld_moment_muB": 3.34, "cell's_moment_muB": 4.0, "highest_filled_and_lowest_empty_level_at_the_sampled_k_points_from_the_vacuum_eV": {"r²SCAN+rVV10": [-4.92, -4.08], "HSE06+D3(BJ)": [-4.94, -3.65]}, "atoms_around_the_adatom_A": "Ru 0.00 0.00 0.00; O 1.46 -1.27 -1.23; O -1.47 -1.27 -1.23; Zn 0.00 -0.76 -2.51; O 0.00 1.17 -2.37; Zn 1.48 1.89 -1.21; Zn -1.49 1.89 -1.21; Zn 1.59 -3.12 -1.58; Zn -1.59 -3.12 -1.58; Zn 3.20 -0.69 -2.03; Zn -3.20 -0.69 -2.03; O 3.16 1.25 -2.13; O -3.16 1.25 -2.13"}, "saddle of the hop in the easiest direction, whose barrier isn't given": {"energy_over_the_lowest_site_eV": 0.284, "nearest_neighbours_A": "1 O at 2.09, 1 Zn at 2.62, 1 Zn at 2.76", "height_over_the_clean_slab's_outermost_atom_A": 1.53, "most_displaced_atom_of_the_slab": "Zn, by 0.53 Å", "adatom's_Bader_charge_e": 0.35, "adatom's_Hirshfeld_moment_muB": 3.51, "cell's_moment_muB": 4.0, "highest_filled_and_lowest_empty_level_at_the_sampled_k_points_from_the_vacuum_eV": {"r²SCAN+rVV10": [-4.85, -4.05], "HSE06+D3(BJ)": [-4.88, -3.61]}, "adatom's_rough_share_of_the_motion_along_the_path": 0.72, "atoms_around_the_adatom_A": "Ru 0.00 0.00 0.00; O 0.88 -1.15 -1.51; Zn 0.83 2.05 -1.39; Zn -0.72 -0.48 -2.62; O -2.15 -1.10 -1.46; O -0.67 1.44 -2.65; Zn 2.58 -0.50 -2.35; Zn -2.20 2.20 -1.78; Zn 0.94 -3.01 -1.89; O 2.50 1.44 -2.43; Zn -2.26 -2.92 -1.84"}, "saddle of the hop in another direction, whose barrier isn't given": {"energy_over_the_lowest_site_eV": 1.023, "nearest_neighbours_A": "2 Zn at 2.63", "height_over_the_clean_slab's_outermost_atom_A": 1.82, "most_displaced_atom_of_the_slab": "Zn, by 0.15 Å", "adatom's_Bader_charge_e": 0.25, "adatom's_Hirshfeld_moment_muB": 3.59, "cell's_moment_muB": 4.0, "highest_filled_and_lowest_empty_level_at_the_sampled_k_points_from_the_vacuum_eV": {"r²SCAN+rVV10": [-5.16, -4.11], "HSE06+D3(BJ)": [-5.24, -3.63]}, "adatom's_rough_share_of_the_motion_along_the_path": 0.94, "atoms_around_the_adatom_A": "Ru 0.00 0.00 0.00; Zn 1.62 0.35 -2.04; Zn -1.62 0.35 -2.04; O 0.00 -0.40 -2.86; O 1.60 2.21 -1.82; O -1.60 2.21 -1.82; Zn 0.00 -2.35 -2.67; O 1.60 -2.95 -1.81; O -1.60 -2.95 -1.81; Zn 0.00 2.81 -2.66"}, "other site 1": {"energy_over_the_lowest_site_eV": 0.064, "nearest_neighbours_A": "2 O at 2.20, 2 Zn at 2.58, 1 Zn at 2.89", "height_over_the_clean_slab's_outermost_atom_A": 1.52, "most_displaced_atom_of_the_slab": "Zn, by 0.37 Å", "adatom's_Bader_charge_e": 0.39, "adatom's_Hirshfeld_moment_muB": 3.35, "cell's_moment_muB": 4.0, "highest_filled_and_lowest_empty_level_at_the_sampled_k_points_from_the_vacuum_eV": {"r²SCAN+rVV10": [-4.66, -4.06]}, "atoms_around_the_adatom_A": "Ru 0.00 0.00 0.00; O -1.49 0.66 -1.48; O 1.49 0.66 -1.48; Zn -1.54 -1.35 -1.56; Zn 1.54 -1.35 -1.56; Zn 0.00 1.30 -2.58; O 0.00 -1.98 -2.59; Zn -3.18 1.22 -2.29; Zn 3.18 1.22 -2.29; O 0.00 3.25 -2.51"}, "other site 2": {"energy_over_the_lowest_site_eV": 0.218, "nearest_neighbours_A": "1 O at 2.05, 1 Zn at 2.56", "height_over_the_clean_slab's_outermost_atom_A": 1.69, "most_displaced_atom_of_the_slab": "Zn, by 0.53 Å", "adatom's_Bader_charge_e": 0.32, "adatom's_Hirshfeld_moment_muB": 3.58, "cell's_moment_muB": 4.0, "highest_filled_and_lowest_empty_level_at_the_sampled_k_points_from_the_vacuum_eV": {"r²SCAN+rVV10": [-4.88, -4.02]}, "atoms_around_the_adatom_A": "Ru 0.00 0.00 0.00; O 0.01 -1.22 -1.65; Zn 0.01 2.05 -1.53; Zn -1.66 -0.52 -2.60; Zn 1.67 -0.52 -2.60; O -1.59 1.41 -2.68; O 1.60 1.41 -2.67; Zn 0.01 -3.07 -2.05; O -3.18 -1.19 -1.68; O 3.20 -1.19 -1.68"}, "rearranged structure": {"energy_over_the_lowest_site_eV": -0.529, "nearest_neighbours_A": "1 O at 1.83, 1 O at 2.15, 1 Zn at 2.35, 1 Zn at 2.44", "height_over_the_clean_slab's_outermost_atom_A": 0.87, "most_displaced_atom_of_the_slab": "O, by 1.87 Å, with its neighbours 1 Ru at 1.83 Å", "adatom's_Bader_charge_e": 0.46, "adatom's_Hirshfeld_moment_muB": 1.6, "cell's_moment_muB": 2.0, "highest_filled_and_lowest_empty_level_at_the_sampled_k_points_from_the_vacuum_eV": {"r²SCAN+rVV10": [-5.09, -4.21]}, "atoms_around_the_adatom_A": "Ru 0.00 0.00 0.00; O -1.39 1.15 0.28; O 1.98 -0.36 -0.77; Zn 0.63 0.48 -2.21; Zn -1.02 -1.97 -1.02; Zn -2.51 0.35 -1.46; Zn -1.05 2.81 -0.82; O 0.63 2.39 -1.93; Zn 2.12 -2.21 -1.19; O 0.50 -2.93 -1.87; O 0.63 -0.38 -3.87; O -2.66 2.26 -1.89; Zn 3.71 0.31 -1.60; Zn 2.19 3.23 -1.24"}}, "in_the_other_searches": {"rev-vdW-DF2": {"lowest site": {"nearest_neighbours_A": "1 O at 1.93, 1 O at 2.34, 1 Zn at 2.43, 1 Zn at 2.64", "size_of_the_adatom's_moment_muB": 1.77}, "saddle of the easiest hop": {"nearest_neighbours_A": "1 O at 1.87, 1 Zn at 2.42", "size_of_the_adatom's_moment_muB": 1.87}}, "PBEsol": {"lowest site": {"nearest_neighbours_A": "1 O at 2.06, 1 O at 2.09, 1 Zn at 2.52, 1 Zn at 2.53, 1 Zn at 2.65", "size_of_the_adatom's_moment_muB": 2.05}, "saddle of the easiest hop": {"nearest_neighbours_A": "1 O at 1.97, 1 O at 2.14, 1 Zn at 2.51", "size_of_the_adatom's_moment_muB": 2.83}}}, "clean_surface": {"band_edges_on_a_Γ_centred_2x2_mesh_from_the_vacuum_eV": {"r²SCAN+rVV10": [-5.91, -4.65], "HSE06+D3(BJ)": [-6.7, -4.17]}, "the_same_at_the_k_points_of_the_adatom's_runs,_which_can_miss_the_edges": {"r²SCAN+rVV10": [-6.07, -4.2], "HSE06+D3(BJ)": [-6.86, -3.74]}}, "free_atom": {"moment_muB": {"r²SCAN+rVV10": 4.0, "rev-vdW-DF2": 4.0, "PBEsol": 4.0, "HSE06+D3(BJ)": 4.0}}, "notes_on_the_results": {"doubts": ["In PBEsol another search's lowest site relaxed into a rearranged structure, 1.07 eV under its own. So its barriers are those of a metastable adatom.", "The search met a structure in which the atom has gone beneath the surface, or displaced or reacted with its atoms, and which is 0.53 eV lower in r²SCAN+rVV10, 0.91 eV lower in rev-vdW-DF2 and 1.07 eV lower in PBEsol. So any barriers are those of a metastable adatom, and the barrier to that structure, which wasn't calculated, may be lower.", "In r²SCAN+rVV10 and PBEsol a path between sites that is lower than the hop leads down into a rearranged structure, on the corrected potential. It wasn't counted as a hop, so the atom may well sink or react before it hops, and no rates are given.", "In PBEsol the spin differs between a site and its saddle. The barrier assumes that it changes freely, and a crossing of the two states elsewhere on the path could lie higher.", "In rev-vdW-DF2 and PBEsol the spin differs between a site and its saddle. The barrier assumes that it changes freely, and a crossing of the two states elsewhere on the path could lie higher.", "The methods give the adatom unlike spins at its lowest site, with 3.3 μB in r²SCAN+rVV10, 1.8 μB in rev-vdW-DF2, 2.0 μB in PBEsol and 3.3 μB in HSE06+D3(BJ)."]}, "run_times": ["r²SCAN+rVV10 relaxation of a clean slab (128 atoms): 177 s on 16 vCPUs (AMD EPYC).", "search for sites and paths on the learned potential PET-MAD-S v1.6.0 (129 atoms): 476 s on 16 vCPUs (AMD EPYC).", "r²SCAN+rVV10 single points that steer the search in the DFT code, 15 runs (129 atoms): 450 to 1,499 s each on 16 vCPUs (AMD EPYC, Intel Xeon).", "search for sites and paths on the learned potential PET-OMat-S v1.0.0, corrected to the DFT points so far, 13 runs (129 atoms): 124 to 1,356 s each on 16 vCPUs (AMD EPYC, Intel Xeon).", "r²SCAN+rVV10 points that settle a minimum, and its search for lower states, in the DFT code, 4 runs (129 atoms): 751 to 1,945 s each on 16 vCPUs (AMD EPYC, Intel Xeon).", "r²SCAN+rVV10 points that settle a saddle, and its search for lower states, in the DFT code, 5 runs (129 atoms): 1,157 to 2,584 s each on 16 vCPUs (AMD EPYC, Intel Xeon).", "r²SCAN+rVV10 single point of a clean slab, with the search for lower states, in the DFT code (128 atoms): 124 s on 16 vCPUs (AMD EPYC).", "r²SCAN+rVV10 states of a free atom in the DFT code (1 atoms): 60 s on 8 vCPUs (AMD EPYC).", "r²SCAN+rVV10 single point of a clean slab, for its band edges, in the DFT code (128 atoms): 7 s on one H200.", "r²SCAN+rVV10 single points for the adatom's vibrations in the DFT code, 3 runs (129 atoms): 513 to 771 s each on 16 vCPUs (AMD EPYC).", "rev-vdW-DF2 relaxation of a clean slab, 2 runs (128 atoms): 33 to 136 s each on 16 vCPUs (AMD EPYC).", "rev-vdW-DF2 single point of a clean slab, with the search for lower states, in the DFT code (128 atoms): 88 s on 16 vCPUs (AMD EPYC).", "rev-vdW-DF2 states of a free atom in the DFT code (1 atoms): 30 s on 8 vCPUs (AMD EPYC).", "rev-vdW-DF2 points that settle a saddle, and its search for lower states, in the DFT code, 4 runs (129 atoms): 385 to 4,034 s each on 16 vCPUs (AMD EPYC, Intel Xeon).", "rev-vdW-DF2 points that settle a minimum, and its search for lower states, in the DFT code, 4 runs (129 atoms): 357 to 2,259 s each on 16 vCPUs (AMD EPYC, Intel Xeon).", "rev-vdW-DF2 single points that steer the search in the DFT code, 5 runs (129 atoms): 238 to 963 s each on 16 vCPUs (Intel Xeon, Intel Xeon 6975P-C).", "PBEsol relaxation of a clean slab, 2 runs (128 atoms): 18 to 107 s each on 16 vCPUs (AMD EPYC).", "PBEsol single point of a clean slab, with the search for lower states, in the DFT code (128 atoms): 101 s on 16 vCPUs (AMD EPYC).", "PBEsol states of a free atom in the DFT code (1 atoms): 14 s on 8 vCPUs (AMD EPYC).", "PBEsol points that settle a saddle, and its search for lower states, in the DFT code, 4 runs (129 atoms): 723 to 3,973 s each on 16 vCPUs (AMD EPYC, Intel Xeon).", "PBEsol points that settle a minimum, and its search for lower states, in the DFT code, 4 runs (129 atoms): 417 to 781 s each on 16 vCPUs (AMD EPYC, Intel Xeon).", "PBEsol single points that steer the search in the DFT code, 3 runs (129 atoms): 93 to 249 s each on 16 vCPUs (AMD EPYC).", "HSE06+D3(BJ) single point of a clean slab, with the search for lower states, in the DFT code (128 atoms): 51 s on one H200.", "HSE06+D3(BJ) states of a free atom in the DFT code (1 atoms): 48 s on 8 vCPUs (AMD EPYC).", "HSE06+D3(BJ) single point of a clean slab, for its band edges, in the DFT code (128 atoms): 11 s on one H200.", "HSE06+D3(BJ) single points, with the search for lower states, in the DFT code (129 atoms): 308 s on one H200.", "r²SCAN+rVV10 points that settle a minimum, and its search for lower states, in the DFT code (129 atoms): 72 s on one H100.", "PBEsol points that settle a minimum, and its search for lower states, in the DFT code (129 atoms): 78 s on one H100."]}